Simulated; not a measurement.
{"formula": "MgV2Rh3", "space_group": "P4/mmm", "property": "electric field gradients and quadrupole couplings", "method": {"name": "r²SCAN", "program": "dft", "known_error": "In our tests on 74 crystals, none a known magnet or with a U, 83 quadrupole couplings lay typically 10% from the measured ones, but small ones can be far off, and in four salts with nearly degenerate d orbitals Fe's Mössbauer splittings were mostly 1.6 to 3 times too large."}, "notes": ["The gradients are for atoms at rest. Vzz is the tensor's principal value of largest size. A coupling is the size of eQVzz/h, for the isotope's tabulated quadrupole moment Q (Stone, IAEA, INDC(NDS)-0833, 2021). A site's number counts its element's sites in the structure's order.", "The gradients are those of the magnetic state, whose order, uneven filling of the orbitals or slight distortion can give a site a gradient or an asymmetry that the structure's symmetry forbids. Where it makes a site's atoms differ, the largest is given. An NQR line leaves out the hyperfine field of that order, which would split it.", "The remaining notes are on the crystal's structure and ground state.", "r²SCAN can give a metal moments that are too large, or that the real one lacks, and can choose the wrong order."], "caution": "Some of these results are doubtful; see the notes after them.", "structure": {"cell": {"a": 2.861, "c": 10.321}, "sites": [["Mg", "1a", 0, 0, 0], ["V", "2g", 0, 0, 0.3313], ["Rh", "1d", 0.5, 0.5, 0.5], ["Rh", "2h", 0.5, 0.5, 0.1804]], "relaxed_in": "r²SCAN", "starting_structure": "a calculated one from the Alexandria database"}, "values": {"sites": {"Mg": {"Vzz_1e21_V_per_m2": -0.21, "asymmetry": 0.0, "isotope": "25Mg", "quadrupole_coupling_size_MHz": 1.0, "highest_NQR_line_MHz": 0.3}, "V": {"Vzz_1e21_V_per_m2": 1.23, "asymmetry": 0.0, "Vzz_axis": "along c", "isotope": "51V", "quadrupole_coupling_size_MHz": 1.55, "highest_NQR_line_MHz": 0.332}, "Rh1": {"Vzz_1e21_V_per_m2": 2.24, "asymmetry": 0.0}, "Rh2": {"Vzz_1e21_V_per_m2": 5.53, "asymmetry": 0.0}}}, "ground_state": {"method": "r²SCAN", "program": "dft", "energy_above_hull_meV_per_atom": 38, "magnetic_order": "antiferromagnetic"}, "notes_on_the_results": {"notes": ["By Löwdin's projections, V's d orbitals hold 3.78 electrons, and dxy + dx²−y² − (dxz + dyz)/2 − dz² is +0.13, with z along the axis of Vzz. These counts move charge from anions to cations, so they compare only between sites with like neighbours, and to about 0.03 electron. A positive imbalance makes Vzz more positive, but uneven p orbitals, which aren't counted, often outweigh it.", "At Mg, Rh1 and Rh2, a coarser mesh of k-points may change the gradient by up to a quarter, or by 0.04 × 10²¹ V/m² where it is small."]}, "run_times": {"this_property": ["r²SCAN single point with electric field gradients, 2 runs (12 atoms, spin-polarised): 21 s (576 k-points) and 32 s (1,156 k-points) on 16 vCPUs (AMD EPYC).", "r²SCAN single point (12 atoms, 576 k-points, spin-polarised): 22 s on 16 vCPUs (AMD EPYC).", "Together these used 20 vCPU-minutes."]}}